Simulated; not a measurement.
{"formula": "ZrTi6Bi6", "space_group": "P6/mmm", "property": "barrier to an atom's migration", "of": {"atom": "Bi", "mechanism": "interstitial", "path": "the easiest that leads in all three directions"}, "method": {"name": "r²SCAN in a supercell, on paths from nudged elastic bands in the learned potential PET-MAD", "program": "The DFT code, with UPET 0.3.1 and ASE 3.30 for the paths", "known_error": ""}, "notes": ["The barrier is the least energy, above the lowest form of one isolated interstitial, at which the hops that were found join into one network in three directions. The energy to make the interstitial, its binding to other defects, and zero-point motion are left out.", "The supercell has 78 atoms and repeats every 10.0 Å, with the crystal's lattice held. The interstitial is neutral, since the crystal is a metal.", "The potential's own figures and the hops' lengths come from structures that the learned potential PET-MAD relaxed and DFT didn't. The potential was trained on r²SCAN.", "Within one search, any second potential only recalculates the energies, with no atom moved, and its figures aren't given here.", "An element's sites are numbered in the order in which the structure lists them.", "The search follows a limited number of forms and hops, and can miss a lower path.", "Fixed settings of the search for hops, unless a run says otherwise: BFGS relaxes the defect's forms to 0.015 eV/Å or for 150 steps, whichever comes first. Each hop is first relaxed halfway along, in up to 5 of the roomiest ways past the atoms in between. Only hops that may bear on a barrier, and a few more, get a band, by one of those ways. Another way gets one only if its middle lies below that band's top, so a lower way can be missed. A band starts with 5 to 9 images between its ends, and has springs of 1 eV/Å² and the improved tangent. FIRE moves it to 0.3 eV/Å or for 25 steps, and then, with its top image climbing and looser limits for the others, to 0.04 eV/Å or for 80 steps. A band that passes a resting place is split there. A top image that hasn't settled is then moved on its own, by BFGS. A hop is given up if its ends relax to other places, if over 0.12 eV/Å is left on its top image, or if an atom jumps over 2.2 Å between images. In a larger cell BFGS relaxes each form and saddle to 0.01 eV/Å or for 110 steps, with a saddle kept from moving along its unstable mode, or along its band if none is found. It counts as lost there if its fastest atom's distance to one of its 4 nearest neighbours changes by over 0.3 Å. Any band still running 120 minutes into the search is stopped, and so is any relaxation at 180 minutes.", "Fixed settings of the denser bands in PET-MAD: up to 12 hops that still have no saddle, and may decide the easiest path or the barrier that was asked for, get such bands from two starts, and keep the lower. Those have 7 to 35 images between their ends, whatever number the run has set, and springs of 5 eV/Å². FIRE moves them whole for up to 250 steps, and only then do their top images climb, by BFGS. They are given up 220 minutes into the search, and in this potential the search's other two limits on time are 180 minutes longer than usual.", "Fixed settings of DFT's correction of a hop: it takes up to 10 quasi-Newton steps, which start from the potential's force constants and move no atom over 0.2 Å. They end once the next is predicted to change the energy by under 0.02 eV, or 0.06 after the last that is allowed, and that change is added. A saddle whose first forces reach 0.15 eV/Å (rms) is also tested by a step off it, if any step is left.", "The values leave out spin–orbit coupling."], "caution": "Some of these results are doubtful; see the notes after them.", "values": {"barrier_in_all_three_directions_eV": 1.58, "hops_calculated_in_DFT": [{"between": "form A and form A", "atoms_move_in_step": false, "atoms_move_by_Å": [3.38, 1.26, 1.25], "saddle_above_the_lowest_form_eV": 1.58}, {"between": "form A and form A", "atoms_move_by_Å": [3.61, 1.26, 1.25], "saddle_above_the_lowest_form_eV": 1.58}], "energy_above_the_lowest_form_eV": {"form A": 0.0, "form B": 0.53}, "neighbours_of_the_atom_that_moves_farthest": {"at_the_limiting_saddle": "1 Zr at 2.66 Å, 2 Ti at 2.74 to 2.80 Å and 4 Bi at 2.84 to 3.31 Å", "nearest_other_atom_there": "Ti at 3.34 Å"}, "by_the_learned_potential_alone": {"barrier_in_all_three_directions_without_size_correction_eV": null, "energies_along_the_limiting_hop_without_size_correction_eV": [0.0, 0.01, 0.04, 0.13, 0.33, 0.61, 0.89, 1.14, 1.34, 1.46, 1.5, 1.46, 1.4, 1.37, 1.36, 1.38, 1.42, 1.48, 1.5, 1.42, 1.28, 1.07, 0.82, 0.54, 0.28, 0.12, 0.04, 0.02, 0.01, 0.01, 0.02, 0.03, 0.03, 0.02, 0.01], "limiting_hop_bows_by_Å": 1.5}}, "structure": {"cell": {"a": 5.802, "c": 9.634}, "sites": [["Zr", "1a", 0, 0, 0], ["Ti", "6i", 0.5, 0, 0.2502], ["Bi", "2c", "1/3", "2/3", 0], ["Bi", "2d", "1/3", "2/3", 0.5], ["Bi", "2e", 0, 0, 0.3109]], "relaxed_in": "r²SCAN", "starting_structure": "a guess, made by putting other elements into another crystal's structure, and relaxing or resizing it with learned potentials"}, "ground_state": {"method": "r²SCAN", "program": "dft", "energy_above_hull_meV_per_atom": 0, "magnetic_order": "none"}, "notes_on_the_results": {"notes": ["As the potential relaxes it in this supercell, without DFT, the interstitial can rest in several forms. Form A is a pair of Bi atoms 2.79 Å apart, in place of one on a site of Bi3. Form B, which is 0.33 eV higher, is at (0.09, 0.19, 0.50), with 5 Bi at 2.83 to 3.13 Å and 4 Ti at 3.18 to 3.21 Å.", "The path also needs 1 other kind of hop, with a lower saddle, which this calculation left to the potential.", "The barrier isn't corrected for the strain between the defect and its periodic copies, which is often worth 0.1 eV. The potential's correction, from a cell of 312 atoms (20.1 Å), wasn't applied, since not every form and saddle could be followed into that cell.", "In the potential, and before any correction for the cell's size, the limiting hop has a resting place on the way, 0.14 eV below the saddle.", "On the potential's interstitial and saddle, r²SCAN found forces of 0.11 eV/Å (rms). Relaxing them in r²SCAN moved atoms by up to 0.15 Å. That took 1 step for the interstitial and 1 step for the saddle.", "Of 40 candidate hops, the potential has a finished band for 33. The search dropped 6 of the 40 beforehand, for lying over about 5 eV halfway or for sliding to another resting place. With no correction for the cell's size, it has the limiting hop's top at 1.50 eV. The lowest hops that this calculation left to the potential are one from form A to form A, in which the interstitial only turns in place, 2 atoms moving by 1.27 and 1.07 Å, with its top at 0.03 eV; one from form A to form A, in which 3 atoms move together, by 1.91, 1.53 and 1.53 Å, at 0.34 eV; one from form B to form B, of 0.93 Å along ⟨1 −1 0⟩, at 0.35 eV.", "The easiest path, which crosses the crystal in the ab plane, takes 1.28 eV, by a calculation that rests partly on structures which only the potential relaxed.", "The potential's own barrier has no value, since the interstitial's forms shift against each other by 0.34 eV between supercells of 78 and 312 atoms. Taken as they stand, its energies give 1.50 eV in this supercell."]}, "run_times": {"this_property": ["The learned potential PET-MAD, relaxations and nudged elastic bands for an interstitial's hops, then single points of the smaller cell in PET-OMat (79 atoms, at least 33 paths, minima and saddles relaxed again with 313 atoms): 70 min on 16 vCPUs (Intel Xeon).", "The learned potential PET-MAD, finite-difference Hessian to precondition DFT's steps, 4 runs (79 atoms): 60 to 86 s each on 4 vCPUs, summing to 4.5 min.", "r²SCAN single point, 8 runs (79 atoms, 48 k-points): 3.5 to 9.6 min each on 16 vCPUs (Intel Xeon), summing to 48 min.", "Together these used 32 vCPU-hours."]}}